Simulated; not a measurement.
{"formula": "La5In2Sb", "space_group": "I4/mcm", "property": "orbital make-up of the electronic states", "method": {"name": "r²SCAN, with Löwdin's projections of the states", "program": "our DFT code", "known_error": "In our tests on 61 crystals, our DFT code and VASP agreed within 0.05 eV on a centre and 1 point on a share nine times in ten, but another choice of orbitals often changes a share by 10 to 60% of itself, and typically moves a centre by 0.1 eV, or by 0.3 for an early metal's d and 0.7 for a metal's p."}, "notes": ["Our DFT code projects the states on free atoms' orbitals, made orthogonal by Löwdin's method, and our own script averages over energy, so counts and shares are approximate.", "A shell's centre is the mean energy of the middle 80% of its filled states, over all its element's atoms, and its marks are the means around their 10% and 90% points. Its count includes its share of the bonds, so a formally empty shell has one too.", "Energies are from the Fermi level, and states are counted down to −12 eV, or −17 for La 5d, In 5s, In 5p, Sb 5s and Sb 5p. A shell may have gaps between its marks, so its centre is a mean and needn't be a level. Weight in a distant band can pull a mark far out, and the centre too.", "Densities of states are of both spins, and are converged to about 5%, except beside narrow peaks and in dips. Those at the Fermi level are averaged over about 0.1 eV, so beside a steep edge they take in its tail.", "The rest of the states lies in shells that aren't named, such as most elements' outer s, or in no orbital, as between the atoms. Most metals' empty p shells aren't projected on, so their neighbours' counts and shares take in part of that weight.", "The d shell of La is wide enough to take in part of the neighbours' states, so its weight in the filled states and at the Fermi level can be too high.", "The f shell of La is empty in the free atom, so its count is mixed in from other states, and its weight in the filled states and at the Fermi level depends much on the projection.", "These states are calculated without spin–orbit coupling, which would split In 5p and Sb 5p."], "caution": "The crystal's structure or ground state is in some doubt; see the notes after the results.", "values": {"filled_shells": {"La 5d": {"electrons_per_atom": 2.2, "centre_eV": -1.46, "lower_mark_eV": -4.5, "upper_mark_eV": -0.2}, "La 4f": {"electrons_per_atom": 0.1, "centre_eV": -1.02, "lower_mark_eV": -3.2, "upper_mark_eV": -0.1}, "In 5s": {"electrons_per_atom": 1.1, "centre_eV": -5.32, "lower_mark_eV": -6.1, "upper_mark_eV": -3.9}, "In 5p": {"electrons_per_atom": 2.1, "centre_eV": -1.29, "lower_mark_eV": -3.0, "upper_mark_eV": -0.5}, "Sb 5s": {"electrons_per_atom": 1.5, "centre_eV": -9.43, "lower_mark_eV": -9.6, "upper_mark_eV": -9.1}, "Sb 5p": {"electrons_per_atom": 3.7, "centre_eV": -2.77, "lower_mark_eV": -3.3, "upper_mark_eV": -1.6}}, "states_at_the_fermi_level_per_eV_per_atom": 0.96, "mean_states_per_eV_per_atom_in_ranges_from_the_fermi_level": {"−1.5 to 0 eV": 0.89, "−0.3 to 0 eV": 0.91, "0 to 0.3 eV": 0.99, "0 to 1.5 eV": 1.39}, "shares_at_the_fermi_level_percent": {"La 5d": 78, "In 5p": 7, "La 4f": 7, "Sb 5p": 1, "the rest": 6}, "states_at_the_fermi_level_per_eV_per_atom_of_its_element": {"La 5d": 1.19, "La 4f": 0.11, "In 5s": 0.019, "In 5p": 0.29, "Sb 5s": 0.011, "Sb 5p": 0.11}}, "structure": {"cell": {"a": 8.827, "c": 13.465}, "sites": [["La", "4c", 0, 0, 0], ["La", "16l", 0.1678, 0.6678, 0.1539], ["In", "8h", 0.3722, 0.8722, 0], ["Sb", "4a", 0, 0, 0.25]], "relaxed_in": "r²SCAN", "starting_structure": "a calculated one from the Alexandria database"}, "ground_state": {"method": "r²SCAN", "program": "our DFT code", "energy_above_hull_meV_per_atom": 27, "magnetic_order": "ferromagnetic"}, "notes_on_the_results": {"notes": ["Within 1.5 eV of the Fermi level the density of states, per eV and atom and averaged over about 0.1 eV, is highest (2.95) at the upper end of that range. Within 1.5 eV of the Fermi level it is lowest (0.61) at −1.40 eV.", "The remaining notes are on the crystal's structure and ground state.", "DFT often gives a metal weak moments that the real one lacks, so this one's may not be real."]}, "run_times": {"this_property": ["Our DFT code, r²SCAN single point with density of states, 2 runs (16 atoms, 10×10×10 k-mesh for the density of states, spin-polarised): 3.4 min (6×6×6 k-mesh) and 4.3 min (8×8×8 k-mesh) on 16 vCPUs (AMD EPYC)."]}}